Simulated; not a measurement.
{"formula": "BaAu2ZnGa", "space_group": "I-4m2", "property": "optical response and colour of a metal", "method": {"name": "r²SCAN", "program": "dft", "known_error": "In our tests on 21 metals, its reflectance near 633 nm missed the measured one by 4 percentage points in the median, but by 19 to 28 in copper, TiN and AuAl₂, and in an earlier test by 38 in VN."}, "notes": ["The spectrum is that of independent particles, without local fields or spin–orbit coupling. The free electrons' damping isn't calculated, but taken as 0.1 eV. The transitions between bands are smeared by 0.1 eV, and their lifetimes, which would smooth peaks and dips, are left out.", "A reflectance is a flat surface's at normal incidence, and the colour is that of its mirror reflection in daylight. They and ε are means over polarisations. The film is free-standing and has that mean ε, and the sunlight is AM1.5G. The sphere is far smaller than the wavelength, and a value for a range is a mean over photon energy. The dip is the lowest clear local minimum from 390 to 750 nm, and its place is only rough.", "r²SCAN puts the filled d bands of Au too high, so any transitions from them begin too low, in a true metal by some tenths of an eV.", "The lowest plasmon is taken as the first energy at which ε₁ rises through zero with an ε₂ under 2, or under 5 if that zero is sharp. The strongest peak of energy loss can lie far higher. Over 8 eV ε₁ often grazes zero, so the plasmon can be many eV wide, and another zero could have counted. Its energy hasn't been tested against measurement."], "values": {"unscreened_plasma_energy_of_free_electrons_eV": 4.69, "least_unscreened_plasma_energy_over_polarisations_eV": 3.33, "polarisation_of_plasmon_and_onset": "across c", "lowest_plasmon_eV": 9.69, "interband_onset_eV": null, "reflectance_percent": {"450 nm": 65, "550 nm": 62, "633 nm": 66, "650 nm": 65}, "permittivity_at_633_nm": {"ε1": -11, "ε2": 23}, "dip_in_reflectance": {"wavelength_nm": 740, "reflectance_percent": 60}, "interband_ε2": {"0.5 eV": 52, "0.75 eV": 33, "1 eV": 31, "1.25 eV": 26, "1.5 eV": 24, "2 eV": 21, "3 eV": 6.1, "5 eV": 5.2}, "plasmonic_quality_−ε1/ε2_at_633_nm": 0.48, "colour_CIELAB": {"L*": 84, "a*": 2, "b*": -1, "C*": 2}, "sunlight_absorbed_by_an_opaque_piece_percent": 35, "daylight_through_a_10_nm_film_percent": 24, "width_of_hyperbolic_range_eV": 0.0, "absorption_of_a_small_sphere_in_water_um2_per_um3": {"400 to 700 nm": 20, "700 to 1350 nm": 5.0}, "mean_interband_ε2_from_800_to_2500_nm": 32}, "structure": {"cell": {"a": 4.555, "c": 11.091}, "sites": [["Ba", "2a", 0, 0, 0], ["Au", "4e", 0, 0, 0.3677], ["Zn", "2c", 0, 0.5, 0.25], ["Ga", "2d", 0, 0.5, 0.75]], "relaxed_in": "r²SCAN", "starting_structure": "a calculated one from the Alexandria database"}, "ground_state": {"method": "r²SCAN", "program": "dft", "energy_above_hull_meV_per_atom": 20, "magnetic_order": "none"}, "notes_on_the_results": {"notes": ["The free electrons' plasma energy is 4.69 eV (5.2 across c and 3.3 along c). The plasmon is given for light polarised across c, where the crystal conducts best. That polarisation's ε₁ first rises through zero at 4.19 eV, but with an ε₂ of 4.0 that is too damped to count as a plasmon. With such a loss a zero counts only if its width is under a fifth of its energy, and this one's width is 1.89 eV. The lowest zero that is sharp, or has little loss, is the plasmon at 9.69 eV.", "Up to 8 eV, the mean ε₂ of the transitions between bands has a local peak of 5.3 at 5.2 eV. For light polarised across c, the ε₂ of the transitions between bands is already over 1 at 0.3 eV, the lowest energy that is looked at, so no onset is given. A clear window, in which it stays under 1 just above the plasmon, is looked for only where the plasmon lies under 5 eV.", "Between 0.5 and 5 eV, a small sphere of it in water absorbs with its most prominent peak at 3.72 eV, where its cross-section for each volume is 93 μm² per μm³ and ε is −2.5 + 3.4i for the polarisation that absorbs most. The sphere's plasmon needs ε₁ near −3.5 and a small ε₂.", "From 0.73 eV to 1.70 eV, ε₁ is negative for one polarisation and positive for another, and that is the widest of several such stretches. But to count as hyperbolic it has to be larger in size than ε₂ in both, and no such range is 0.05 eV wide. Within that stretch it comes nearest at 0.92 eV, where ε is −25 + 36i across c and 10 + 31i along c."]}, "run_times": {"this_property": ["r²SCAN single point with independent-particle optics (5 atoms, 512 k-points, 76 bands, k·p interpolation between the k-points): 64 s on 4 vCPUs (AMD EPYC)."]}}